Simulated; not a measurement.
{"formula": "KNiPaS3", "space_group": "Cmcm", "property": "electric field gradients and quadrupole couplings", "method": {"name": "r²SCAN", "program": "our DFT code", "known_error": "In our tests on 74 crystals, 83 quadrupole couplings of various elements lay typically 10% from the measured ones, and within 25% four times in five, though small ones can be far off."}, "notes": ["The gradients are for atoms at rest. Vzz is the tensor's principal value of largest size. A coupling is the size of eQVzz/h, for the isotope's tabulated quadrupole moment Q (Stone, IAEA, INDC(NDS)-0833, 2021). A site's number counts its element's sites in the structure's order.", "Spin–orbit coupling is left out, which can move the gradients at and beside Pa. In our tests it moved some heavy elements' by next to nothing, and Bi's in Bi₂Se₃ by over half.", "The gradient at Ni is less sure than the known error says. In our repeats of gradients over 0.3 × 10²¹ V/m² that passed our other checks, our DFT code's and VASP's sizes differed by over a quarter at 17 of 48 sites of Ni and 12 of 44 of Ir, against 4% of all others.", "The remaining notes are on the crystal's structure and ground state.", "Few compounds of Pa have been made, so a missing competing phase is likelier than usual.", "With spin–orbit coupling a gap in r²SCAN is usually too narrow, so it needn't be nearer the real one than the gap without."], "structure": {"cell": {"a": 3.892, "b": 14.018, "c": 10.052}, "sites": [["K", "4c", 0, 0.2583, 0.25], ["Ni", "4c", 0, 0.5276, 0.25], ["Pa", "4a", 0, 0, 0], ["S", "4c", 0, 0.9385, 0.25], ["S", "8f", 0, 0.3773, 0.5693]], "relaxed_in": "r²SCAN", "starting_structure": "a calculated one from the Alexandria database"}, "values": {"sites": {"K": {"Vzz_1e21_V_per_m2": -0.92, "asymmetry": 0.1, "Vzz_axis": "along b", "isotope": "39K", "quadrupole_coupling_size_MHz": 1.34, "highest_NQR_line_MHz": 0.671}, "Ni": {"Vzz_1e21_V_per_m2": 1.98, "asymmetry": 0.15, "isotope": "61Ni", "quadrupole_coupling_size_MHz": 7.77, "highest_NQR_line_MHz": 3.9}, "Pa": {"Vzz_1e21_V_per_m2": null}, "S1": {"Vzz_1e21_V_per_m2": 5.22, "asymmetry": 0.55, "isotope": "33S", "quadrupole_coupling_size_MHz": 8.76, "highest_NQR_line_MHz": 4.6}, "S2": {"Vzz_1e21_V_per_m2": 4.42, "asymmetry": 0.05, "isotope": "33S", "quadrupole_coupling_size_MHz": 7.42, "highest_NQR_line_MHz": 3.71}}}, "ground_state": {"method": "r²SCAN", "program": "our DFT code", "energy_above_hull_meV_per_atom": 0, "magnetic_order": "none"}, "notes_on_the_results": {"notes": ["In 10²¹ V/m², Vzz comes out as +21.3 (asymmetry 0.14) at Pa. That isn't given as a value, since the f shell may be partly filled, and this calculation can't be relied on for which of its orbitals are filled.", "The remaining notes are on the crystal's structure and ground state.", "At its size, the gap in r²SCAN is typically 20 to 40% too narrow, by our tests, and can be under half the real one."]}, "run_times": {"this_property": ["Our DFT code, r²SCAN single point with electric field gradients (12 atoms, 144 k-points): 64 s on 4 vCPUs (Intel Xeon)."]}}